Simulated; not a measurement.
{"formula": "Rb6VP4", "space_group": "P6_3mc", "property": "band gap", "method": {"name": "HSE06, without phonons or spin–orbit coupling", "program": "dft", "known_error": "In our tests HSE06 and r²SCAN disagreed on which magnets are half-metals, as on Co₂MnSi and Co₂FeSi, and we have no test of one spin's gap against measurement."}, "notes": ["The run keeps the crystal's symmetry, so it could miss a gap that needs orbitals or charges to order.", "HSE06 exaggerates a metal's splitting of the spins, and can make a half-metal of one that really has no such gap, or no moments.", "The remaining notes are on the crystal's structure and ground state.", "r²SCAN+rVV10 can give a metal moments that are too large, or that the real one lacks, and can choose the wrong order."], "structure": {"cell": {"a": 10.269, "c": 8.292}, "sites": [["Rb", "6c", 0.1445, 0.8555, 0], ["Rb", "6c", 0.4666, 0.5334, 0.3131], ["V", "2b", "1/3", "2/3", 0.7081], ["P", "2b", "1/3", "2/3", 0.9809], ["P", "6c", 0.211, 0.789, 0.6206]], "relaxed_in": "r²SCAN+rVV10", "starting_structure": "a calculated one from the Alexandria database"}, "values": {"band_gap_eV": 0.0, "gap_of_one_spin_eV": 1.36, "sizes_of_the_largest_moments_within_atomic_spheres_μB": {"V": 0.37, "P": 0.17}}, "ground_state": {"method": "r²SCAN+rVV10", "program": "dft", "energy_above_hull_meV_per_atom": 8, "band_gap_eV": 0.0, "magnetic_order": "ferromagnetic"}, "notes_on_the_results": {"notes": ["It is a half-metal in HSE06: the majority spin has a gap of 1.36 eV, with the Fermi level about 0.2 eV above the gap's lower edge.", "In r²SCAN+rVV10 it is a half-metal too.", "The remaining notes are on the crystal's structure and ground state.", "The ground state's Fermi level lies about 0.3 eV below a gap of about 0.5 eV, with 2 holes between them for every 22 atoms."]}, "run_times": {"this_property": ["HSE06 single point with band energies (22 atoms, 3×3×3 k-mesh, bands at 7 k-points, spin-polarised): 97 s on 32 vCPUs (AMD EPYC)."]}}